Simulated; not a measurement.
{"formula": "Au3SbS3", "space_group": "R3c", "property": "electronic permittivity and Born charges", "method": {"name": "HSE06 perturbation theory, with the ions held, on the structure from r²SCAN", "program": "dft", "known_error": "In our tests of HSE06 on 19 crystals without moments, the electronic permittivity was typically 2% from the measured one, and at worst 35% too low."}, "notes": ["The indices and the reflectance, at normal incidence, hold well below the gap and above the vibrations, and the polarisability is by Clausius and Mossotti's relation. A single permittivity is a mean over directions, and the single index and the reflectance follow from the mean electronic permittivity. The principal indices are listed lowest first, and the birefringence is their spread.", "Tensors have x along a and y in the plane of a and b, and a Born tensor is that of the atom at its site's listed position, with a row for each direction of the field.", "The structure's stability wasn't tested in HSE06.", "The values leave out spin–orbit coupling.", "The remaining notes are on the crystal's structure and ground state.", "The gap in r²SCAN is typically 20 to 30% too narrow, by our tests."], "caution": "The crystal's structure or ground state is in some doubt; see the notes after the results.", "structure": {"cell": {"a": 10.952, "c": 9.267}, "sites": [["Au", "18b", 0.0628, 0.281, 0], ["Sb", "6a", 0, 0, 0.3147], ["S", "18b", 0.2102, 0.4445, 0.831]], "relaxed_in": "r²SCAN", "starting_structure": "a guess, made by putting other elements into another crystal's structure, and relaxing or resizing it with learned potentials"}, "values": {"electronic_permittivity": 8.85, "refractive_index": 2.97, "principal_refractive_indices": [2.962, 2.981, 2.981], "birefringence": 0.019, "reflectance_below_the_gap": 0.247, "electronic_polarisability_Å3_per_formula_unit": 27.7, "electronic_permittivity_tensor": [[8.89, 0, 0], [0, 8.89, 0], [0, 0, 8.77]], "born_charges_e": [{"site": "Au", "mean": 0.21, "tensor": [[0.25, 0.1, -0.07], [0.15, 0.06, -0.56], [-0.15, -0.68, 0.33]]}, {"site": "Sb", "mean": 3.38, "tensor": [[3.61, 0.17, 0], [-0.17, 3.61, 0], [0, 0, 2.91]]}, {"site": "S", "mean": -1.34, "tensor": [[-0.74, -0.31, -0.31], [-0.21, -1.97, -0.74], [-0.11, -0.39, -1.3]]}]}, "ground_state": {"method": "r²SCAN", "program": "dft", "energy_above_hull_meV_per_atom": 3, "magnetic_order": "none"}, "notes_on_the_results": {"notes": ["The remaining notes are on the crystal's structure and ground state.", "Learned potentials relaxed some other structures of this formula and put them higher, and DFT didn't calculate them, so one may still be lower."]}, "run_times": {"this_property": ["HSE06 single point (14 atoms, 3×3×3 k-mesh): 18 s on 16 vCPUs (AMD EPYC).", "HSE06 DFPT permittivity and Born charges with their ground state (14 atoms, 3×3×3 k-mesh, further k-points of its own for the field's response): 1.9 min on 32 vCPUs (Intel Xeon).", "Together these used 67 vCPU-minutes."]}}